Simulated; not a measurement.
{"formula": "MgZn7Se8", "space_group": "F-43m", "property": "a dopant's or impurity's charge states, levels and formation energy", "of": {"defect": "Sb on Mg's site"}, "series": ["Guests on Mg's site in MgZn7Se8 (F-43m)", "Sb on Mg's site in different crystals"], "results": {"r²SCAN": {"method": {"name": "r²SCAN supercell at one k-point, searched from several starting structures in PBEsol, corrected for its size, and set against HSE06's band edges, with the energies of the states that are stable or nearly so from a larger supercell of 128 atoms", "program": "VASP 6.6.1 for the supercells and the alignment of the band edges, and our DFT code for the host's permittivities, gap in HSE06 and competing phases, with our own scripts for the search, the relaxations and the size correction", "known_error": "As it's run here, against 16 measured levels of s and p elements on a site (12 in Si or Ge), this method was 0.09 eV off on average, or 7% of the gap (34% at worst), where guessing mid-gap is 31% off. That passed our mark. It gave no value for 2 more. The tests of the method as it's run here weren't blind: the calculation, and our rules for which values count, were refined after results on those cases had been seen, though nothing was fitted to them. Formation energies were checked only for 8 interstitial 3d metals in Si, and were 0.43 eV (16%) from measured ones on average, and mostly too low.", "formation_energies": "They are VASP's, all raised by 0.02 eV, which is our DFT code's difference from it on single points at a charge of +1, each with its own elements. That is because VASP's PAW files here are lighter."}, "values": {"host_band_gap_in_HSE06_eV": 2.5, "stable_charges": [2, 1, 0], "transition_levels": [{"charges": "+2/+1", "above_valence_band_eV": 0.52, "below_conduction_band_eV": 1.98}, {"charges": "+1/0", "above_valence_band_eV": 2.0, "below_conduction_band_eV": 0.49}], "formation_energy_with_fermi_level_at_valence_band_top_eV": {"+3": -0.24, "+2": -0.26, "+1": 0.26, "0": 2.26, "-1": 4.79}, "formation_energy_with_fermi_level_in_mid_gap_eV": 1.51, "growth_for_these_energies": {"favours_the_defect": "most", "chemical_potentials_from_elements_at_0_K_eV": {"Sb": 0.0, "Mg": -2.46}, "in_equilibrium_with": ["the phases into which the crystal would decompose, in its place", "elemental Sb", "solid MgSb₂Se₄ (structure by analogy)", "solid MgSe from the Materials Project"]}, "unpaired_electrons": {"+2": 1, "+1": 0, "0": 1}, "capture_of_a_carrier": {"charge_before": 2, "captures": "electron", "zero_phonon_line_eV": 1.98, "relaxation_energy_eV": 0.33, "mean_phonon_energy_meV": 23, "huang_rhys_factor": 14.2, "classical_barrier_to_nonradiative_capture_eV": 2.06, "emission_peak_if_radiative_eV": 1.65, "emission_width_at_300_K_eV": 0.32}}, "bader_charges": {"method": "Bader's partition of r²SCAN's density in our DFT code, on VASP's structures and spins, in units of e. They are usually much smaller than formal charges.", "by_the_cell's_charge": {"+2": {"guest": 1.08, "atom_that_it_replaces": 1.64, "nearest_neighbours": [{"element": "Se", "count": 4, "mean_charge": -0.68, "in_the_perfect_crystal": -1.04}]}, "+1": {"guest": 1.01, "atom_that_it_replaces": 1.64, "nearest_neighbours": [{"element": "Se", "count": 4, "mean_charge": -0.77, "in_the_perfect_crystal": -1.04}]}, "0": {"guest": 0.68, "atom_that_it_replaces": 1.64, "nearest_neighbours": [{"element": "Se", "count": 4, "mean_charge": -0.8, "in_the_perfect_crystal": -1.04}]}}}, "second_code": {"method": "Our DFT code repeated the stable states in r²SCAN as single points on VASP's structures and spins, with its own PAW files and its own energies of the elements. It then searched each for a lower electronic state, with the spin free and the atoms held. The structures, the band edges, any change in a larger supercell and any hydrogen-like estimate are taken from the first calculation, so those aren't checked.", "levels_above_valence_band": {"(+2/+1)": {"VASP_eV": 0.52, "dft_eV": 0.55, "difference_as_percent_of_the_gap": 1.2}, "(+1/0)": {"VASP_eV": 2.0, "dft_eV": 2.02, "difference_as_percent_of_the_gap": 0.4}}, "formation_energy_from_the_elements_in_mid_gap": {"VASP_eV": 3.94, "dft_eV": 3.96, "difference_as_percent": 0.6}, "search_by_charge": {"+2": "It found no state more than 0.05 eV lower.", "+1": "It found no state more than 0.05 eV lower.", "0": "It found no state more than 0.05 eV lower."}}, "g0w0": {"method": "Our DFT code ran G₀W₀ from r²SCAN, without spin–orbit coupling, on the host's own cell, with a k-mesh of 2×2×2, and on the defect's closed shells, with the supercell's 64 sites and one k-point. A closed shell's quasiparticle gives the level with the atoms held, and our own code corrects that for the cell's size, taking its charge as a point. VASP's energy of the relaxation that follows is added where an electron leaves, and subtracted where one arrives. A level that takes several electrons at once is the mean of its steps. These levels weren't converged in the cell's size or checked against measurements, and a d or f level can depend strongly on the functional from which G₀W₀ starts.", "host's_gap_eV": 2.88, "levels": {"(+2/+1)": {"r²SCAN's_level_as_percent_of_HSE06's_gap": 21, "G₀W₀'s_level_above_its_valence_band_eV": 0.68, "as_percent_of_its_gap": 24, "steps": [{"from_charge": 1, "to_charge": 2, "G₀W₀'s_level_with_the_atoms_held_eV": 0.42, "r²SCAN's_relaxation_energy_eV": 0.27, "change_in_a_larger_supercell_eV": -0.01}]}, "(+1/0)": {"r²SCAN's_level_as_percent_of_HSE06's_gap": 80, "G₀W₀'s_level_above_its_valence_band_eV": 2.3, "as_percent_of_its_gap": 80, "steps": [{"from_charge": 1, "to_charge": 0, "G₀W₀'s_level_with_the_atoms_held_eV": 3.12, "r²SCAN's_relaxation_energy_eV": 0.88, "change_in_a_larger_supercell_eV": 0.06}]}}}}, "HSE06": {"method": {"name": "HSE06 supercell at one k-point, with the atoms relaxed from where r²SCAN left them after a search in PBEsol, and corrected for its size, with r²SCAN's changes of energy in a larger supercell of 128 atoms", "program": "Our DFT code, after the semilocal runs in VASP 6.6.1, with our own scripts for the search, the relaxations and the size correction", "known_error": "As it's run here, against 18 measured levels of s and p elements on a site (13 in Si or Ge), this method was 0.08 eV off on average, or 9% of the gap (36% at worst), and mostly too high, where guessing mid-gap is 32% off. That passed our mark. The tests of the method as it's run here weren't blind: the calculation, and our rules for which values count, were refined after results on those cases had been seen, though nothing was fitted to them."}, "values": {"host_band_gap_eV": 2.5, "stable_charges": [3, 2, 1, 0], "transition_levels": [{"charges": "+3/+2", "above_valence_band_eV": 0.05, "below_conduction_band_eV": 2.44}, {"charges": "+2/+1", "above_valence_band_eV": 0.58, "below_conduction_band_eV": 1.92}, {"charges": "+1/0", "above_valence_band_eV": 2.02, "below_conduction_band_eV": 0.48}]}}, "DD-RSH-CAM": {"method": {"name": "DD-RSH-CAM supercell at one k-point, with the atoms relaxed from where r²SCAN left them after a search in PBEsol, and corrected for its size, with r²SCAN's changes of energy in a larger supercell of 128 atoms", "program": "Our DFT code, after the semilocal runs in VASP 6.6.1, with our own scripts for the search, the relaxations and the size correction", "known_error": "As it's run here, against 16 measured levels of s and p elements on a site (13 in Si or Ge), this method was 0.10 eV off on average, or 10% of the gap (42% at worst), and mostly too high, where guessing mid-gap is 31% off. That passed our mark. It gave no value for 2 more. The tests of the method as it's run here weren't blind: the calculation, and our rules for which values count, were refined after results on those cases had been seen, though nothing was fitted to them."}, "values": {"host_band_gap_eV": 3.2, "stable_charges": [3, 2, 1, 0, -1], "transition_levels": [{"charges": "+3/+2", "above_valence_band_eV": 0.4, "below_conduction_band_eV": 2.8}, {"charges": "+2/+1", "above_valence_band_eV": 0.92, "below_conduction_band_eV": 2.28}, {"charges": "+1/0", "above_valence_band_eV": 2.33, "below_conduction_band_eV": 0.87}, {"charges": "0/-1", "above_valence_band_eV": 2.94, "below_conduction_band_eV": 0.26}]}}}, "formation_energy_from_the_elements_in_mid_gap": {"about": "The guest comes from its element at 0 K, and any atom that it replaces returns to its own, so no compound limits their chemical potentials. The Fermi level is in the middle of HSE06's gap, and each method has its own lowest charge there. The elements have r²SCAN's structures and magnetic orders in each method, but for weak moments and moves worth under 0.05 eV, and any change that r²SCAN found in a larger supercell is added in each. Unless it's noted otherwise, the r²SCAN and rev-vdW-DF2 values are VASP's, shifted by our DFT code's difference from it on single points in r²SCAN. The HSE06 value comes from the same code and supercells as its levels, with no dispersion forces. The rev-vdW-DF2 value comes from single points in VASP on r²SCAN's structures and spins, at each charge within 0.5 eV of the lowest in r²SCAN. HSE06's and rev-vdW-DF2's formation energies haven't been checked against measurements.", "r²SCAN": {"program": "VASP, shifted towards our DFT code", "charge": 1, "energy_eV": 3.96}, "HSE06": {"program": "our DFT code", "charge": 1, "energy_eV": 3.96, "by_charge_with_fermi_level_at_valence_band_top_eV": {"+3": 2.08, "+2": 2.13, "+1": 2.71, "0": 4.73}}, "rev-vdW-DF2": {"program": "VASP, shifted towards our DFT code", "charge": 1, "energy_eV": 3.55}, "agreement": {"on_the_sign": "they agree", "spread_eV": 0.41, "spread_as_percent_of_the_mean_size": 11}}, "explaining_quantities": {"about": "These are for the first supercell, and the charges that came out stable, except those whose energy is only an estimate. Each functional relaxes from the last one's structure, and stops once it's predicted to gain under 8 meV more (16 in r²SCAN, after its first step), so distances may be a few hundredths of an Å off its own minimum, or still the last one's. One k-point can split bonds that should be equal, by as much as 6% for a soft centre in a narrow gap, and so a splitting of that size doesn't show a real distortion. A guest's move off its site may be false too. Orbitals are Kohn–Sham ones at the supercell's one k-point, which misses the band edges, and count from that functional's own valence-band top with no correction for the cell's charge, so they aren't transition levels. The nearest atoms needn't all be bonded.", "host_band_edges_on_r²SCAN's_structure_with_the_mean_potentials_aligned": {"r²SCAN": {"valence_band_top_eV": 0.0, "conduction_band_bottom_eV": 1.95}, "HSE06": {"valence_band_top_eV": -0.34, "conduction_band_bottom_eV": 2.16}}, "host_static_permittivity_in_r²SCAN_principal_values": [9.2, 9.2, 9.2], "r²SCAN": {"moments_and_shares": "within VASP's atomic spheres", "nearest_atoms_of_the_replaced_atom_Å": {"Se": [2.52, 2.52, 2.52, 2.52]}, "by_charge": {"+2": {"no_atom_moved_in_this_functional": true, "nearest_atoms_Å": {"Se": [2.64, 2.65, 2.65, 2.65]}, "guest_off_its_site_Å": 0.01, "largest_move_of_a_host_atom_Å": 0.13, "the_cell's_moment_μB": 1, "moment_on_the_guest_μB": 0.1, "highest_filled_orbital": {"eV": 0.26, "percent_on_the_guest": 18}, "lowest_empty_orbital": {"eV": 0.73, "percent_on_the_guest": 19}}, "+1": {"no_atom_moved_in_this_functional": true, "nearest_atoms_Å": {"Se": [2.7, 2.73, 2.74, 2.74]}, "guest_off_its_site_Å": 0.1, "largest_move_of_a_host_atom_Å": 0.25, "the_cell's_moment_μB": 0, "highest_filled_orbital": {"eV": 0.54, "percent_on_the_guest": 17}, "lowest_empty_orbital": {"eV": 2.48, "percent_on_the_guest": 38}}, "0": {"nearest_atoms_Å": {"Se": [2.73, 2.74, 2.74, 3.25]}, "guest_off_its_site_Å": 0.89, "largest_move_of_a_host_atom_Å": 0.37, "the_cell's_moment_μB": 1, "moment_on_the_guest_μB": 0.31, "highest_filled_orbital": {"eV": 1.43, "percent_on_the_guest": 42}, "lowest_empty_orbital": {"eV": 2.35, "percent_on_the_guest": 44}}}}, "HSE06": {"moments_and_shares": "Hirshfeld's and Voronoi's, in our DFT code", "nearest_atoms_of_the_replaced_atom_Å": {"Se": [2.52, 2.52, 2.52, 2.52]}, "by_charge": {"+3": {"nearest_atoms_Å": {"Se": [2.52, 2.53, 2.53, 2.53]}, "guest_off_its_site_Å": 0.02, "largest_move_of_a_host_atom_Å": 0.17, "the_cell's_moment_μB": 0, "highest_filled_orbital": {"eV": -0.28, "percent_on_the_guest": 0}, "lowest_empty_orbital": {"eV": 1.32, "percent_on_the_guest": 18}}, "+2": {"nearest_atoms_Å": {"Se": [2.61, 2.62, 2.62, 2.62]}, "guest_off_its_site_Å": 0.0, "largest_move_of_a_host_atom_Å": 0.12, "the_cell's_moment_μB": 1, "moment_on_the_guest_μB": 0.11, "highest_filled_orbital": {"eV": 0.56, "percent_on_the_guest": 16}, "lowest_empty_orbital": {"eV": 1.41, "percent_on_the_guest": 16}}, "+1": {"nearest_atoms_Å": {"Se": [2.66, 2.71, 2.71, 2.72]}, "guest_off_its_site_Å": 0.11, "largest_move_of_a_host_atom_Å": 0.24, "the_cell's_moment_μB": 0, "highest_filled_orbital": {"eV": 0.75, "percent_on_the_guest": 14}, "lowest_empty_orbital": {"eV": 3.07, "percent_on_the_guest": 36}}, "0": {"nearest_atoms_Å": {"Se": [2.7, 2.7, 2.7, 3.19]}, "guest_off_its_site_Å": 0.87, "largest_move_of_a_host_atom_Å": 0.32, "the_cell's_moment_μB": 1, "moment_on_the_guest_μB": 0.53, "highest_filled_orbital": {"eV": 1.58, "percent_on_the_guest": 42}, "lowest_empty_orbital": {"eV": 2.85, "percent_on_the_guest": 44}}}}, "DD-RSH-CAM": {"moments_and_shares": "Hirshfeld's and Voronoi's, in our DFT code", "nearest_atoms_of_the_replaced_atom_Å": {"Se": [2.51, 2.51, 2.51, 2.51]}, "by_charge": {"+3": {"nearest_atoms_Å": {"Se": [2.51, 2.51, 2.51, 2.52]}, "guest_off_its_site_Å": 0.02, "largest_move_of_a_host_atom_Å": 0.17, "the_cell's_moment_μB": 0, "highest_filled_orbital": {"eV": -0.29, "percent_on_the_guest": 0}, "lowest_empty_orbital": {"eV": 1.89, "percent_on_the_guest": 18}}, "+2": {"nearest_atoms_Å": {"Se": [2.61, 2.61, 2.61, 2.61]}, "guest_off_its_site_Å": 0.0, "largest_move_of_a_host_atom_Å": 0.12, "the_cell's_moment_μB": 1, "moment_on_the_guest_μB": 0.11, "highest_filled_orbital": {"eV": 0.71, "percent_on_the_guest": 16}, "lowest_empty_orbital": {"eV": 1.97, "percent_on_the_guest": 16}}, "+1": {"nearest_atoms_Å": {"Se": [2.67, 2.72, 2.72, 2.73]}, "guest_off_its_site_Å": 0.13, "largest_move_of_a_host_atom_Å": 0.26, "the_cell's_moment_μB": 0, "highest_filled_orbital": {"eV": 0.86, "percent_on_the_guest": 15}, "lowest_empty_orbital": {"eV": 3.57, "percent_on_the_guest": 39}}, "0": {"nearest_atoms_Å": {"Se": [2.69, 2.69, 2.69, 3.17]}, "guest_off_its_site_Å": 0.89, "largest_move_of_a_host_atom_Å": 0.33, "the_cell's_moment_μB": 1, "moment_on_the_guest_μB": 0.53, "highest_filled_orbital": {"eV": 1.74, "percent_on_the_guest": 42}, "lowest_empty_orbital": {"eV": 3.4, "percent_on_the_guest": 44}}, "-1": {"nearest_atoms_Å": {"Zn": [2.73], "Se": [2.74, 2.74, 2.74, 3.32]}, "guest_off_its_site_Å": 0.84, "largest_move_of_a_host_atom_Å": 0.69, "the_cell's_moment_μB": 0, "highest_filled_orbital": {"eV": 1.87, "percent_on_the_guest": 36}, "lowest_empty_orbital": {"eV": 4.06, "percent_on_the_guest": 2}}}}}, "structure": {"host": {"relaxed_in": "r²SCAN", "relaxed_by": "our DFT code", "cell": {"a": 11.404}, "sites": [["Mg", "4a", 0, 0, 0], ["Zn", "4b", 0.5, 0.5, 0.5], ["Zn", "24g", 0.0001, 0.25, 0.25], ["Se", "16e", 0.128, 0.128, 0.128], ["Se", "16e", 0.6251, 0.6251, 0.6251]], "starting_structure": "an ordered model of a disordered alloy, made by putting other elements into a structure from the Materials Project or the Crystallography Open Database and relaxing it with the learned potential PET-OMat"}, "defect_in_r²SCAN": {"supercell_vectors_Å": [[0.0, 11.404, 0.0], [-11.404, 0.0, 0.0], [0.0, 0.0, 11.404]], "the_16_nearest_atoms_from_the_guest_by_charge_Å": {"+2": [["Se", -1.52, -1.52, 1.53], ["Se", 1.53, 1.53, 1.52], ["Se", 1.53, -1.52, -1.53], ["Se", -1.52, 1.53, -1.53], ["Zn", -2.91, -2.91, -0.07], ["Zn", -0.06, 2.91, 2.91], ["Zn", -2.91, -0.06, -2.91], ["Zn", 2.91, -0.06, 2.91], ["Zn", 2.91, -2.91, 0.06], ["Zn", 0.07, -2.91, 2.91], ["Zn", 0.07, 2.91, -2.91], ["Zn", -2.91, 2.92, 0.06], ["Zn", -0.06, -2.91, -2.92], ["Zn", 2.91, 0.07, -2.91], ["Zn", 2.91, 2.91, -0.07], ["Zn", -2.91, 0.07, 2.91]], "+1": [["Se", -1.56, -1.56, 1.55], ["Se", 1.51, -1.7, -1.52], ["Se", 1.52, 1.52, 1.7], ["Se", -1.7, 1.51, -1.53], ["Zn", 2.82, -0.05, -2.83], ["Zn", -0.05, 2.83, -2.83], ["Zn", 2.83, 2.83, 0.06], ["Zn", 2.85, -2.98, 0.1], ["Zn", -2.99, 2.85, 0.1], ["Zn", -0.09, 2.86, 2.99], ["Zn", -2.99, -0.1, -2.86], ["Zn", 2.86, -0.09, 2.99], ["Zn", -0.11, -2.99, -2.86], ["Zn", -2.94, -0.01, 2.94], ["Zn", -0.01, -2.94, 2.94], ["Zn", -2.95, -2.95, -0.01]], "0": [["Se", 1.12, -2.23, -1.12], ["Se", -2.23, 1.13, -1.12], ["Se", 1.12, 1.13, 2.23], ["Se", -1.88, -1.87, 1.88], ["Zn", 2.38, -0.53, -2.39], ["Zn", -0.53, 2.39, -2.39], ["Zn", 2.39, 2.39, 0.54], ["Se", 3.76, 0.91, -0.91], ["Se", 0.91, 3.76, -0.91], ["Se", 0.9, 0.91, -3.77], ["Zn", -0.57, -3.45, -2.39], ["Zn", -3.46, -0.57, -2.39], ["Zn", 2.4, -3.45, 0.57], ["Zn", 2.39, -0.57, 3.46], ["Zn", -3.46, 2.4, 0.57], ["Zn", -0.57, 2.4, 3.46]]}}}, "notes": {"on all the methods": ["Charges from +3 to −1 were calculated, in a supercell of 64 atoms whose images lie 11.4 Å apart. There, at one mean-value k-point, away from Γ, VASP relaxed 61 defect structures with PBEsol, and then, with r²SCAN, the best at each charge that the defect held. A relaxation stops, often at its first step in the second functional, once it is predicted to gain under 4 meV more in the first or 8 meV in the second (16 after its first step), and that gain is counted. One that runs out of steps may have up to 50 meV left. The size correction (after Kumagai and Oba) uses a static permittivity of 9.2. Of the structures in PBEsol, 36 began from random distortions, at charges of +3, +2, +1, 0 and −1. Where PBEsol left other forms near the best there, the lowest few were relaxed in r²SCAN too. Last, eight in PBEsol began from the best structure of a nearby charge. That stage found no clearly lower state that is counted. Since the first supercell's size can decide between close structures, two more of them, at charges of 0 and −1, were relaxed in r²SCAN in a larger one too. No clearly lower state came of that.", "Only the nearest neighbours are listed, so longer bonds may be left out.", "Every value leaves out spin–orbit coupling, which in r²SCAN narrows the host's gap by 0.12 eV (6%).", "The host was relaxed with its symmetry kept. On a coarser k-mesh that both codes took, VASP's gap with the supercell's PAW files differs from our DFT code's in HSE06 by −0.019 eV (−0.7%), and in DD-RSH-CAM by −0.023 eV (−0.7%).", "DD-RSH-CAM's share of exact exchange comes from the electronic permittivity in r²SCAN, and wasn't made self-consistent. Fitted to the screening in the random-phase approximation on r²SCAN's bands, its inverse range is 1.22 Å⁻¹.", "The search can still miss a lower structure. In 91 settled defects of a random sample, twelve further random starting structures at each charge that they held lowered the least energy at some Fermi level by over 0.1 eV in 11, in r²SCAN's first supercell. The median of those falls was 0.4 eV (17% of the gap), and the largest 1.9 eV. Counting unstable charges too, 27 of 424 states fell by over 0.1 eV. This record's values include no such further random structures.", "To scale any error here, 0.1 eV is 4% of this crystal's gap in HSE06. The tests and other runs of ours that the methods' notes cite mostly used earlier builds of the programs."], "on r²SCAN": ["Aligned by the mean electrostatic potential, HSE06's valence-band top lies 0.34 eV below r²SCAN's, and its conduction-band bottom 0.20 eV above r²SCAN's, whose gap is 1.95 eV with the supercell's settings. Unless it is said below, a deep level stays put while those edges move, so its depth changes by that edge's shift.", "With r²SCAN, VASP also relaxed the states that are stable or nearly so in a larger supercell, of 128 atoms whose images lie 16.1 Å apart, and corrected them likewise. That changed their energies by +0.18 eV at +3, +0.04 eV at +2, +0.03 eV at +1, +0.09 eV at 0 and +0.10 eV at −1. The results include those changes, while the structures and the relaxation that follows a capture are the first cell's. Any other charge takes the change of the nearest one that was repeated. Counting from the valence-band top, the first cell alone gave (+3/+2) at 0.12 eV; (+2/+1) at 0.53 eV; (+1/0) at 1.94 eV.", "No negative state was found to be stable in the gap (though the crossing (0/−1) lies only 0.03 eV inside the conduction band).", "At a charge of +2, with one unpaired electron and 87% of the atoms' spin on four Se and one Sb, it has 4 Se at 2.65 Å, where Mg had 4 Se at 2.53 Å. At a charge of +1, it has 4 Se at 2.70 to 2.74 Å, where Mg had 4 Se at 2.53 Å. At a charge of 0, with one unpaired electron and 57% of the atoms' spin on one Sb, it has 4 Se at 2.73 to 3.25 Å, where Mg had 4 Se at 2.53 Å, and lies 0.9 Å off the site.", "At a charge of −1 it or the atoms near it can rearrange, but the best such structure that was found misses being stable by 0.03 eV where it comes nearest: it has 1 Zn at 2.70 Å and 3 Se at 2.74 to 2.79 Å, where Mg had 4 Se at 2.53 Å (of which 1 Se is now 3.36 Å away), and lies 0.8 Å off the site, and one Zn atom has moved 0.7 Å towards the defect's site.", "These energies put the crystal 8 meV per atom above its competing phases of other formulas, which is within the functional's error, so it is taken as level with them, which narrows the chemical potentials' range or fixes them.", "At a charge of +2 the defect can capture an electron from the conduction-band bottom, which frees 1.98 eV. The atoms then move, by 3.1 amu^½ Å in mass-weighted distance, and give 0.33 eV to phonons, so the emission peaks at 1.65 eV. Of that relaxation, 0.08 eV is the correction for the cell's size, mostly for the ions' polarisation beyond it. The motion and its forces are only those within the cell. By the forces that set off that motion, the phonons' mean energy is 23 meV, and so the Huang–Rhys factor is 14. That makes the band 0.21 eV wide at half its height in the cold, and 0.32 eV at 300 K. The two states' parabolas cross 2.1 eV up, which is the classical barrier to capture without light. Any error in HSE06's gap passes into these energies. Stiff modes rule the phonons' mean energy, so the Huang–Rhys factor is a lower bound. In our tests of an earlier version of this method in GaN, emission peaks were 0.15 to 0.9 eV too low, or 4 to 26% of its gap.", "With the Fermi level less than 0.13 eV above the valence-band top its energy is below zero, so it would form until it had pushed the Fermi level back.", "The size correction reaches 1.9 eV in the first supercell, so the energy at a charge of +3 is less sure. HSE06 often makes so wide a gap too narrow, by a few tenths of an eV or, in the widest, by over 2 eV, so levels may lie further from one edge or both than is given, and one just inside the true gap may be missed. The edges' error also passes into the formation energies of charged states, and of those with a shallow or localised carrier.", "The chemical potentials rest on energies at 0 K in r²SCAN, by our DFT code, of the elements, the host and any competing phases, each relaxed within its symmetry and searched for lower magnetic states in small cells. Those phases were picked from lists of known and predicted crystals by earlier calculations and learned potentials' estimates, so one may have been missed. Unmeasured cells that seem to be only the host with a little of the guest weren't counted.", "The potentials depend on a compound of which our lists have no measured structure. If it isn't really so stable, the defect would usually cost less."], "on HSE06": ["Our DFT code then relaxed the perfect cell and five of the defect's structures in HSE06, on the same lattice. The perfect cell's atoms hardly moved. The valence-band top and the gap of 2.50 eV are HSE06's by our DFT code for the crystal's own cell, whose atoms were relaxed likewise, but on a k-mesh and with its symmetry kept. That hardly changed the gap.", "At each structure's end our DFT code searched for a lower electronic state, with the net spin free. The atoms were held in that search, so it can miss a state that is lower only once they have moved. For the states that count it found none more than 0.03 eV lower.", "With r²SCAN, VASP also relaxed the states that are stable or nearly so in a larger supercell, of 128 atoms whose images lie 16.1 Å apart, and corrected them likewise. That changed their energies by +0.18 eV at +3, +0.04 eV at +2, +0.03 eV at +1, +0.09 eV at 0 and +0.10 eV at −1. HSE06 wasn't run in that cell, and its energies at those charges are given the same changes. Any other charge takes the change of the nearest one that was repeated.", "No negative state was found to be stable in the gap (though the crossing (0/−1) lies only 0.04 eV inside the conduction band).", "Counting from the valence-band top, the study from r²SCAN's energies, in the same gap, has (+2/+1) at 0.52 eV; (+1/0) at 2.00 eV.", "At a charge of +3, it has 4 Se at 2.53 Å, where Mg had 4 Se at 2.53 Å. At a charge of +2, with one unpaired electron and 81% of the atoms' spin on four Se and one Sb, it has 4 Se at 2.62 Å, where Mg had 4 Se at 2.53 Å. At a charge of +1, it has 4 Se at 2.66 to 2.72 Å, where Mg had 4 Se at 2.53 Å. At a charge of 0, with one unpaired electron and 54% of the atoms' spin on one Sb, it has 4 Se at 2.70 to 3.19 Å, where Mg had 4 Se at 2.53 Å, and lies 0.9 Å off the site.", "At a charge of −1 it can rearrange, but the best such structure that was found misses being stable by 0.04 eV where it comes nearest: it has 1 Zn at 2.70 Å and 3 Se at 2.73 to 2.76 Å, where Mg had 4 Se at 2.53 Å (of which 1 Se is now 3.32 Å away), and lies 0.8 Å off the site, and one Zn atom has moved 0.7 Å towards the defect's site.", "The defect's own relaxation in HSE06 gained 0.02 eV at +3, 0.01 eV at +2, 0.01 eV at +1, 0.03 eV at 0 and 0.03 eV at −1.", "The atoms then move, by 3.2 amu^½ Å in mass-weighted distance, and give 0.42 eV to phonons, so the emission peaks at 1.50 eV. Of that relaxation, 0.08 eV is the correction for the cell's size, mostly for the ions' polarisation beyond it. The motion and its forces are only those within the cell. By the forces that set off that motion, the phonons' mean energy is 25 meV, and so the Huang–Rhys factor is 17. That makes the band 0.24 eV wide at half its height in the cold, and 0.36 eV at 300 K. The two states' parabolas cross 1.3 eV up, which is the classical barrier to capture without light. Any error in HSE06's gap passes into these energies. Stiff modes rule the phonons' mean energy, so the Huang–Rhys factor is a lower bound. This hybrid's light, as it's calculated here, wasn't checked against measurement.", "That near the valence-band top, and at so high a charge, (+3/+2) may not lie in the gap at all, given the error of the correction for the cell's size.", "HSE06 often makes so wide a gap too narrow, by a few tenths of an eV or, in the widest, by over 2 eV, so levels may lie further from one edge or both than is given, and one just inside the true gap may be missed."], "on DD-RSH-CAM": ["Our DFT code then relaxed the perfect cell and five of the defect's structures in DD-RSH-CAM, on the same lattice. The perfect cell's atoms moved by up to 0.01 Å, which gained 0.02 eV, and the defect's structures were given the same moves beforehand. The valence-band top and the gap of 3.20 eV are DD-RSH-CAM's by our DFT code for the crystal's own cell, whose atoms were relaxed likewise, but on a k-mesh and with its symmetry kept. That hardly changed the gap. DD-RSH-CAM's share of exact exchange falls from 100% at short range to 16% at long range, which is the inverse of the crystal's electronic permittivity, and is half way between at 0.4 Å.", "At each structure's end our DFT code searched for a lower electronic state, with the net spin free. The atoms were held in that search, so it can miss a state that is lower only once they have moved. For the states that count it found none more than 0.03 eV lower.", "With r²SCAN, VASP also relaxed the states that are stable or nearly so in a larger supercell, of 128 atoms whose images lie 16.1 Å apart, and corrected them likewise. That changed their energies by +0.18 eV at +3, +0.04 eV at +2, +0.03 eV at +1, +0.09 eV at 0 and +0.10 eV at −1. DD-RSH-CAM wasn't run in that cell, and its energies at those charges are given the same changes. Any other charge takes the change of the nearest one that was repeated.", "Counting from the valence-band top, the study from r²SCAN's energies, in HSE06's gap of 2.5 eV, has (+2/+1) at 0.52 eV; (+1/0) at 2.00 eV. That puts (+2/+1) 1.98 eV and (+1/0) 0.49 eV below HSE06's conduction-band bottom.", "At a charge of +3, it has 4 Se at 2.51 Å, where Mg had 4 Se at 2.52 Å. At a charge of +2, with one unpaired electron and 82% of the atoms' spin on four Se and one Sb, it has 4 Se at 2.61 Å, where Mg had 4 Se at 2.52 Å. At a charge of +1, it has 4 Se at 2.67 to 2.73 Å, where Mg had 4 Se at 2.52 Å. At a charge of 0, with one unpaired electron and 53% of the atoms' spin on one Sb, it has 4 Se at 2.69 to 3.17 Å, where Mg had 4 Se at 2.52 Å, and lies 0.9 Å off the site. At a charge of −1, it has 1 Zn at 2.73 Å and 4 Se at 2.74 to 3.32 Å, where Mg had 4 Se at 2.52 Å, and lies 0.8 Å off the site.", "The defect's own relaxation in DD-RSH-CAM gained 0.02 eV at +3, 0.01 eV at +2, 0.01 eV at +1, 0.03 eV at 0 and 0.03 eV at −1.", "Of that relaxation, 0.08 eV is the correction for the cell's size, mostly for the ions' polarisation beyond it. The motion and its forces are only those within the cell. By the forces that set off that motion, the phonons' mean energy is 25 meV, and so the Huang–Rhys factor is 18. That makes the band 0.25 eV wide at half its height in the cold, and 0.37 eV at 300 K. The two states' parabolas cross 1.9 eV up, which is the classical barrier to capture without light. Any error in DD-RSH-CAM's gap passes into these energies. Stiff modes rule the phonons' mean energy, so the Huang–Rhys factor is a lower bound. This hybrid's light, as it's calculated here, wasn't checked against measurement."]}, "run_times": ["HSE06 single point, with a search for lower states, in our DFT code, 2 runs (64 atoms): 219 to 235 s each on 8 vCPUs (AMD EPYC, Intel Xeon).", "HSE06 relaxation, with a search for lower states, in our DFT code, 6 runs (64 atoms): 91 to 1,013 s each on 8 vCPUs (AMD EPYC, Intel Xeon).", "HSE06 band edges of the host in our DFT code (16 atoms): 20 s on 16 vCPUs (AMD EPYC).", "HSE06 relaxation of the host's own cell in our DFT code (16 atoms): 105 s on 8 vCPUs (Intel Xeon).", "HSE06 band edges of the host in our DFT code (16 atoms): 64 s on 8 vCPUs (AMD EPYC).", "DD-RSH-CAM single point, with a search for lower states, in our DFT code, 2 runs (64 atoms): 191 to 280 s each on 8 vCPUs (AMD EPYC, Intel Xeon).", "DD-RSH-CAM relaxation, with a search for lower states, in our DFT code, 6 runs (64 atoms): 210 to 738 s each on 8 vCPUs (AMD EPYC, Intel Xeon).", "DD-RSH-CAM band edges of the host in our DFT code (16 atoms): 48 s on 16 vCPUs (AMD EPYC).", "DD-RSH-CAM relaxation of the host's own cell in our DFT code (16 atoms): 224 s on 8 vCPUs (Intel Xeon).", "DD-RSH-CAM band edges of the host in our DFT code (16 atoms): 260 s on 8 vCPUs (Intel Xeon).", "HSE06 single point of a reference in our DFT code, 2 runs (2 atoms): 17 to 18 s each on 8 vCPUs (AMD EPYC).", "r²SCAN single point, with a search for lower states, in our DFT code, 4 runs (64 atoms): 57 to 237 s each on 8 vCPUs (AMD EPYC, Intel Xeon).", "r²SCAN single point of a reference in our DFT code, 2 runs (2 atoms): 3 to 7 s each on 8 vCPUs (AMD EPYC).", "G₀W₀ of the host in our DFT code (16 atoms): 23 s on 16 vCPUs (AMD EPYC).", "G₀W₀ of a doped supercell in our DFT code (64 atoms): 74 s on 16 vCPUs (AMD EPYC)."]}